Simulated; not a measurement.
{"formula": "Ni3P", "space_group": "I-4", "property": "relaxed structure and ground state", "method": {"name": "optB86b-vdW", "program": "VASP 6.6.1", "in_general": "The crystal is relaxed with density functional theory in VASP, a plane-wave PAW code, using optB86b-vdW, a nonlocal van der Waals functional, with spin. DFT starts from a learned potential's guess (PET-MAD or PET-OMat) where that lies near the starting structure, and from the starting structure too where the guess goes far. A few collinear magnetic orders are tried wherever a moment survives, and the relaxation keeps the starting symmetry unless such an order lowers it. All this is at 0 K, for perfectly ordered crystals, without zero-point energy, spin–orbit coupling or a Hubbard U. VASP gives the energies, forces and stresses, and our own optimiser moves the atoms and the cell, with the stress corrected for the finite cutoff."}, "values": {"volume_Å3_per_atom": 10.8, "density_g_per_cm3": 7.96, "formation_energy_eV_per_atom": -0.446, "band_gap_eV": 0.0, "magnetic_order": "none"}, "structure": {"cell": {"a": 8.914, "c": 4.351}, "sites": [["Ni", "8g", 0.0327, 0.1346, 0.2264], ["Ni", "8g", 0.0767, 0.6118, 0.0095], ["Ni", "8g", 0.1685, 0.7205, 0.4948], ["P", "8g", 0.0481, 0.2148, 0.7304]], "relaxed_in": "optB86b-vdW", "starting_structure": "a measured one from the Crystallography Open Database", "before_relaxation": {"space_group": "I-4", "cell": {"a": 8.95, "c": 4.385}, "sites": [["Ni", "8g", 0.031, 0.1349, 0.222], ["Ni", "8g", 0.0783, 0.6132, 0.002], ["Ni", "8g", 0.1677, 0.7201, 0.5], ["P", "8g", 0.0458, 0.2131, 0.73]]}}, "measured": ["Measured at an unlisted temperature: a = 8.950 Å and c = 4.385 Å (Skála and Drábek, Mineralogical Magazine, 2003; COD 9011823). The relaxed volume is 1.6% smaller. In the measured cell, the relaxed fractional coordinates put every atom within 0.04 Å of its measured place."], "notes_on_the_results": {"notes": ["Relaxed Ni₃P: space group I-4, 16 atoms in the primitive cell, 10.80 Å³ per atom, 7.96 g/cm³", "Neighbours: Ni1 has 4 P (1 at 2.28, 2 at 2.31 and 1 at 2.34 Å) and 7 Ni at 2.47 to 2.64 Å. Ni2 has 2 P at 2.21 and 2.26 Å and 12 Ni at 2.42 to 2.90 Å. Ni3 has 3 P (1 at 2.21, 1 at 2.26 and 1 at 2.32 Å) and 10 Ni at 2.46 to 2.81 Å. P has 9 Ni at 2.21 to 2.34 Å.", "Formation energy: −0.446 eV per atom, from ferromagnetic fcc Ni (space group Fm-3m) and black P (space group Cmce; measured enthalpies start from red P or else from white P, which lies higher).", "Magnetism: no moments. No lower state came from starting with parallel or opposed spins.", "Band gap (optB86b-vdW): none, so it is a metal. The density of states at the Fermi level, averaged over about 0.1 eV, is 0.56 per eV per atom."]}, "run_times": {"this_calculation": ["VASP, optB86b-vdW single point, 12 runs: from 64 s (16 atoms, 24 k-points, spin-polarised, light settings) to 23 min (32 atoms, 96 k-points, spin-polarised, light settings) on 32 vCPUs, summing to 76 min.", "The learned potential PET-OMat, finite-difference Hessian to precondition DFT's relaxation (16 atoms): 9 s on 4 vCPUs (AMD EPYC).", "VASP, optB86b-vdW relaxation (16 atoms, 160 k-points, 3 steps): 4.5 min on 32 vCPUs (AMD EPYC).", "VASP, optB86b-vdW single point with band energies (16 atoms, 320 k-points, bands at 101 k-points): 6.3 min on 32 vCPUs (AMD EPYC).", "Together these used 46 vCPU-hours."]}}